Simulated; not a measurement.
{"formula": "K2SnBr6", "space_group": "Fm-3m", "property": "orbital make-up of the electronic states", "method": {"name": "r²SCAN+rVV10, with Löwdin's projections of the states", "program": "our DFT code", "known_error": "In our tests on 61 crystals, our DFT code and VASP agreed within 0.05 eV on a centre and 1 point on a share nine times in ten, but another choice of orbitals often changes a share by 10 to 60% of itself, and typically moves a centre by 0.1 eV, or by 0.3 for an early metal's d and 0.7 for a metal's p."}, "notes": ["Our DFT code projects the states on free atoms' orbitals, made orthogonal by Löwdin's method, and our own script averages over energy, so counts and shares are approximate.", "A shell's centre is the mean energy of the middle 80% of its filled states, over all its element's atoms, and its marks are the means around their 10% and 90% points. Its count includes its share of the bonds, so a formally empty shell has one too.", "Energies are from the valence-band top, and states are counted down to −17 eV. A shell may have gaps between its marks, so its centre is a mean and needn't be a level. Weight in a distant band can pull a mark far out, and the centre too.", "The shares of the highest filled and the lowest empty state are means over any states that are degenerate with them. Those within 0.3 eV can differ, since a flatter band nearby can outweigh that state.", "The rest of the states lies in shells that aren't named, such as most elements' outer s, or in no orbital, as between the atoms. Most metals' empty p shells aren't projected on, so their neighbours' counts and shares take in part of that weight.", "These states are calculated without spin–orbit coupling, which would split Br 4p and Sn 5p.", "The remaining notes are on the crystal's structure and ground state.", "A real form can lie above another if it is made at high pressure or temperature. DFT can also misrank two forms, as r²SCAN puts rutile above anatase, and hcp Co above bcc.", "The gap of a halide in r²SCAN+rVV10 is typically 25 to 35% too narrow, by our tests."], "caution": "The crystal's structure or ground state is in some doubt; see the notes after the results.", "values": {"filled_shells": {"K 3p": {"electrons_per_atom": 6.0, "centre_eV": -12.45, "lower_mark_eV": -12.5, "upper_mark_eV": -12.4}, "Sn 5s": {"electrons_per_atom": 1.2, "centre_eV": -7.53, "lower_mark_eV": -14.5, "upper_mark_eV": -6.5}, "Sn 5p": {"electrons_per_atom": 1.9, "centre_eV": null, "lower_mark_eV": null, "upper_mark_eV": -2.9}, "Br 4p": {"electrons_per_atom": 5.4, "centre_eV": -1.44, "lower_mark_eV": -3.4, "upper_mark_eV": -0.4}}, "shares_within_0.3_eV_of_the_valence_band_top_percent": {"Br 4p": 99}, "shares_within_0.3_eV_of_the_conduction_band_bottom_percent": {"Br 4p": 52, "Sn 5s": 40, "the rest": 7}, "shares_of_the_highest_filled_state_percent": {"Br 4p": 100}, "shares_of_the_lowest_empty_state_percent": {"Br 4p": 50, "Sn 5s": 41, "the rest": 9}}, "structure": {"cell": {"a": 10.495}, "sites": [["K", "8c", 0.25, 0.25, 0.25], ["Sn", "4a", 0, 0, 0], ["Br", "24e", 0.2484, 0, 0]], "relaxed_in": "r²SCAN+rVV10", "starting_structure": "a calculated one from the Materials Project"}, "ground_state": {"method": "r²SCAN+rVV10", "program": "our DFT code", "energy_above_hull_meV_per_atom": 16, "magnetic_order": "none"}, "notes_on_the_results": {"notes": ["Part of Sn 5p lies far down, among the s bands, which pull its lower mark down to −13.9 eV, and can pull its centre too, which comes out at −6.03 eV, so neither is given as a value.", "The highest energy at which K 3p holds most of the states is −12.38 eV, and the next band begins 5.45 eV above that.", "The remaining notes are on the crystal's structure and ground state.", "The crystal lies 16 meV per atom above another structure of this formula, one from the Materials Project in space group P2_1/c."]}, "run_times": {"this_property": ["Our DFT code, r²SCAN+rVV10 single point with density of states (9 atoms, 4×4×4 k-mesh, 9×9×9 k-mesh for the density of states): 8 s on 16 vCPUs (AMD EPYC)."]}}